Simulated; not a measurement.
{"formula": "La2Pd2In3", "space_group": "C2/m", "property": "electric field gradients and quadrupole couplings", "method": {"name": "r²SCAN", "program": "our DFT code", "known_error": "In our tests on 74 crystals, 83 quadrupole couplings of various elements lay typically 10% from the measured ones, and within 25% four times in five, though small ones can be far off."}, "notes": ["The gradients are for atoms at rest. Vzz is the tensor's principal value of largest size. A coupling is the size of eQVzz/h, for the isotope's tabulated quadrupole moment Q (Stone, IAEA, INDC(NDS)-0833, 2021). A site's number counts its element's sites in the structure's order.", "Spin–orbit coupling is left out, which can move the gradients at and beside In. In our tests it moved some heavy elements' by next to nothing, and Bi's in Bi₂Se₃ by over half.", "The gradient at Pd is what is left of large parts that cancel. In our repeats of gradients over 0.3 × 10²¹ V/m² that passed our other checks, our DFT code's and VASP's sizes differed by over a quarter at 3 of 36 sites of Pd and 12 of 55 of Pt."], "caution": "Some of these results are doubtful; see the notes after them.", "values": {"sites": {"La": {"Vzz_1e21_V_per_m2": 8.67, "asymmetry": 0.63, "isotope": "139La", "quadrupole_coupling_size_MHz": 43.2, "highest_NQR_line_MHz": 8.86}, "Pd": {"Vzz_1e21_V_per_m2": 8.01, "asymmetry": 0.62, "isotope": "105Pd", "quadrupole_coupling_size_MHz": 128, "highest_NQR_line_MHz": 36.0}, "In1": {"Vzz_1e21_V_per_m2": 9.22, "asymmetry": 0.1, "Vzz_axis": "towards a neighbouring In", "isotope": "115In", "quadrupole_coupling_size_MHz": 172, "highest_NQR_line_MHz": 28.7}, "In2": {"Vzz_1e21_V_per_m2": 6.99, "asymmetry": 0.25, "Vzz_axis": "along a", "isotope": "115In", "quadrupole_coupling_size_MHz": 130, "highest_NQR_line_MHz": 21.6}}}, "structure": {"cell": {"a": 10.667, "b": 4.591, "c": 7.532, "beta": 113.81}, "sites": [["La", "4i", 0.3552, 0, 0.2131], ["Pd", "4i", 0.3584, 0, 0.7841], ["In", "2a", 0, 0, 0], ["In", "4i", 0.1268, 0, 0.4405]], "relaxed_in": "r²SCAN", "starting_structure": "a calculated one from the Alexandria database"}, "ground_state": {"method": "r²SCAN", "program": "our DFT code", "energy_above_hull_meV_per_atom": 54, "magnetic_order": "none"}, "notes_on_the_results": {"notes": ["By Löwdin's projections, In1's p orbital along the axis of Vzz holds 0.69 electrons, and the two across it 0.85 each on average; In2's p orbital along the axis of Vzz holds 0.65 electrons, and the two across it 0.74 each on average. These counts move charge from anions to cations, so they compare only between sites with like neighbours, and to about 0.03 electron. In our tests an imbalance of under 0.2 electron followed the gradient poorly.", "At La and Pd, a coarser mesh of k-points may change the gradient by up to a quarter, or by 0.04 × 10²¹ V/m² where it is small."]}, "run_times": {"this_property": ["Our DFT code, r²SCAN single point with electric field gradients, 2 runs (7 atoms): 21 s (1,200 k-points) and 47 s (2,673 k-points) on 16 vCPUs (Intel Xeon).", "Our DFT code, r²SCAN single point (7 atoms, 525 k-points): 14 s on 16 vCPUs (Intel Xeon).", "Together these used 22 vCPU-minutes."]}}